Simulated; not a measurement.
{"material": "KTaO₃/KSbO₃ on KSbO₃(001)", "family": "junctions of perovskite oxides", "design": {"substrate": "KSbO3", "face": "001", "first": "KTaO3", "second": "KSbO3"}, "method": "PAW at 520 eV. Each layer is relaxed in r²SCAN as a strained bulk crystal. Its band edges are those of a dielectric-dependent hybrid, which is PBE0 with its share of exact exchange set once to the inverse of the layer's electronic permittivity in r²SCAN. r²SCAN adds the shifts from a finer k-mesh and from spin–orbit coupling. The potentials at the atoms of an r²SCAN superlattice line up the two layers, whose middles are held while the interfaces relax, and the barriers are the mean of its two interfaces'.", "check_against_measurements": {"summary": "The barrier for holes was compared with five measured junctions (Schafranek et al., 2011; Treske et al., 2015; Baniecki et al., 2017; Kim et al., 2019; Hoffmann et al., 2026), which are too few for a verdict. Two of the five are photoemission values that their authors think 0.3 and 0.4 eV too small, and two more junctions were left out since laboratories disagree. Its mean error was 0.58 eV in a value, more than the measured values' mean size of 0.34 eV, and 0.43 eV in a change between two junctions, which beats predicting no change (0.73 eV) only through one of the five. Two barriers calculated as 1.1 eV were measured as 0.16 and 0.30 eV, and one calculated as −0.54 eV as 0.15 eV. HSE06, which hadn't been chosen beforehand, did better on the same five, with 0.37 eV in a value and 0.16 eV in a change. The barrier for electrons did worse than predicting no change, with a mean error of 1.2 eV on six junctions, whose values were derived from valence offsets and gaps, or from tunnelling fits that their authors call underestimates (Kim et al., 2017 and 2019; Cho et al., 2021). Alloys and the gaps are unchecked.", "properties": {"barrier for holes": {"bar": "missed, with too few cases, an error in a change of 0.43 eV, against a bar of 0.35 and 0.73 for predicting no change, and an error in a value of 0.58 eV, against a bar of 0.17", "least_change_taken_as_resolved": "0.75 eV"}}, "failed": {"barrier for electrons": "an error in a change of 0.83 eV, against a bar of 0.13 and 0.27 for predicting no change"}}, "no_result": "A layer has next to no gap in r²SCAN, so it has no permittivity to set the hybrid by.", "run_times": ["r²SCAN relaxation of a strained layer in the DFT code, 4 runs (20 atoms): 22 to 44 s each on 16 vCPUs (AMD EPYC, Intel Xeon).", "r²SCAN bands and permittivity of a strained layer in the DFT code (20 atoms): 46 s on 16 vCPUs (AMD EPYC).", "r²SCAN bands and permittivity of a strained layer in the DFT code, with no result: 6 s on 16 vCPUs (AMD EPYC).", "r²SCAN relaxation of the superlattice (120 atoms): 207 s on 16 vCPUs (Intel Xeon)."]}